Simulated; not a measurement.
{"step": "SiH2I2* → SiH2I* + I*", "covered_by": "(Cp)*, 3 in the cell, or 1.9 a nm²", "abbreviations": {"Cp": "cyclopentadienyl, C5H5"}, "face": "CoSi(100)", "about": "Part of a network of reactions for the thermal atomic layer deposition of CoSi on itself. The slab was cut from the crystal at rev-vdW-DF2's lattice (a = 4.419 Å), and is 7.5 Å thick, with its lowest 50% of atoms held and Co and Si outermost. In rev-vdW-DF2 it had the lowest surface energy, by only 1 to 3%, of 29 endings of 6 low-index faces that aren't polar, each in its smallest cell, at chemical potentials midway between those of the film's equilibria with its two neighbouring solids. In rev-vdW-DF2's tests of this slab with Cl, CO and an adatom, a finer k-mesh than the energies' moved an energy of adsorption by up to 0.008 eV (0.5%), a wider cell (where the site was the same) by 0.005 eV (0.3%), and more held layers by 0.01 eV (0.7%), where the percentages are of those energies' mean size. The clean slab has no moment in rev-vdW-DF2, but r²SCAN+rVV10 has a magnetic state that is 20 meV an atom lower, which isn't used.", "method": "Plane-wave PAW DFT in our DFT code. rev-vdW-DF2 made the structures and vibrations, from starts that learned potentials proposed, and r²SCAN+rVV10, optB88-vdW and RPBE are single points on those structures. optB88-vdW is close kin to rev-vdW-DF2, so their agreement shows little. RPBE has no dispersion, so it binds large fragments too weakly, to the slab and to each other. A star marks what is adsorbed. Energies are electronic, with no zero-point energy unless they say so. PET-MAD ran with D3 dispersion. The slab is Co64Si64, with its lowest 64 atoms held, in a cell of 1.56 nm² by 25 Å, with a dipole correction. Its k-mesh is 2×2 shifted for structures and 2×2 shifted for energies, which are extrapolated from a Gaussian smearing of 0.2 eV. Each energy had a search for lower electronic states. rev-vdW-DF2's also tested for a magnet, and the other methods have spin only where it found one. In a bond or a structure the slab's atoms are marked (s) and the layer's (l), and z is from the slab's highest atom under the layer alone. Atoms count as bonded within 1.22 times the sum of their covalent radii plus 0.1 Å, and hollows of different stacking aren't told apart. Wavenumbers are with the slab held still, so by the reduced mass the stretch of a bond to one of its atoms is too low, by up to about half where that atom is much the lighter. The layer is held still too, so the stretch of a heavy atom's bond to one of its light atoms can be several times too low. The layer's copies are spectators, and whatever the equation names is added to them. Every structure has that same count, which stay whole on the slab but are arranged anew, and its energy is taken against the layer alone, as its own search arranged it, which needn't be the lowest way. What is added can squeeze the spectators into the rest of a small cell, which can cost more than on a wide face at this coverage. Only a metal atom that is added, bare or in a complex, may bond to spectators, and not if one of its ligands is their like. Any other bond to one counts as another species, and so as another step. Whether such a layer would form, or last at a process's temperature, isn't tested here. Each reactant and product is at its lowest found, in a cell of its own with the whole layer. But SiH2I2* was sought by landing the free molecule, so a lower form may lie behind a barrier. A path may pass through such a form, and the values still count from the given one.", "the_layer_alone_in_rev-vdW-DF2": {"copies_by_their_bonds": {"C to 1 Co (×2); C to 1 Si": 3}}, "search": "The learned potential PET-MAD began 18 scans and 40 guesses with the bonds half made, tried tops in 64 further arrangements of the spectators, and refined the lowest. DFT tried 3 of its lowest paths, and a lower one may exist. Moves between sites, of the spectators too, are taken to be faster than the step.", "known_errors": ["Against 15 barriers of small molecules on Ru, Rh, Ir and NiAl, derived from measurements (three are those of functionals that match molecular beams, one of them RPBE), the mean absolute error was 0.41 eV (46% of the mean size) in rev-vdW-DF2, 0.50 (55%) in r²SCAN+rVV10, 0.35 (39%) in optB88-vdW and 0.16 (18%) in RPBE. On average rev-vdW-DF2 put the 7 from the gas 0.56 eV (77%) too low, the 5 splittings on the surface 0.29 eV (31%) too low and the 3 recombinations 0.28 eV (22%) too high. In rev-vdW-DF2, 29 differences between them of over 0.2 eV (0.87 on average) were 58% off, and 86% had the right sign. So rev-vdW-DF2 missed our pass mark (0.2 eV and 25%, with differences under 50% off and 85% right in sign). RPBE met it. Trends between faces are barely tested. No measured case had a halogen, a precursor or a large ligand, or was on Mo or a silicide.", "That check is of clean faces. Among spectators only two values were checked, water's binding among O on Ru and CO's barrier to burning among O on Rh (with 0.44 of a layer, against the measured 0.5), and the mean absolute error was 0.18 eV (20% of the mean size) in rev-vdW-DF2, 0.33 (37%) in r²SCAN+rVV10, 0.18 (21%) in optB88-vdW and 0.27 (30%) in RPBE. These are too few for a pass.", "A lower arrangement may exist. A fragment that is no step's reactant has seldom had such a start.", "Of 161 random states and tops on covered faces, a search twice as long from another seed found one lower by over 0.1 eV for 29 (18%), by 1.12 eV at most, and only a higher one for 25. It found one for 1 of the 2 that had none.", "In 14 random cases with no spin in the narrower cells, VASP's r²SCAN+rVV10 gave the saddles' heights over their two ends within 0.008 eV of this program's on average (1.0% of their mean size), and 0.04 eV at worst."], "outcome": "The top is a saddle that was converged on DFT's forces, with a negative curvature along its mode. DFT relaxations from its two sides gave the structures before and after it. Those could stop at 0.05 eV/Å, so either may be a shelf and no true minimum.", "top_above_the_reactants_eV": {"covered": {"rev-vdW-DF2": 0.65, "r²SCAN+rVV10": 0.69, "optB88-vdW": 0.62, "RPBE": 0.57, "range": "0.12 eV, 19% of their mean size (0.07 eV without RPBE)"}, "clean": {"rev-vdW-DF2": 0.1, "r²SCAN+rVV10": 0.14, "optB88-vdW": 0.09, "RPBE": 0.12}}, "top_above_the_free_molecule_eV": {"covered": {"rev-vdW-DF2": -1.84, "r²SCAN+rVV10": -2.02, "optB88-vdW": -1.84, "RPBE": -0.49, "range": "1.53 eV, 99% of their mean size (0.18 eV without RPBE)", "signs": "agree"}, "clean": {"rev-vdW-DF2": -2.4, "r²SCAN+rVV10": -2.6, "optB88-vdW": -2.3, "RPBE": -1.1}}, "top_above_the_products_eV": {"covered": {"rev-vdW-DF2": 1.12, "r²SCAN+rVV10": 1.24, "optB88-vdW": 1.01, "RPBE": 0.99, "range": "0.25 eV, 23% of their mean size (0.23 eV without RPBE)"}, "clean": {"rev-vdW-DF2": 0.57, "r²SCAN+rVV10": 0.72, "optB88-vdW": 0.49, "RPBE": 0.61}}, "reaction_energy_eV": {"covered": {"rev-vdW-DF2": -0.47, "r²SCAN+rVV10": -0.55, "optB88-vdW": -0.38, "RPBE": -0.43, "range": "0.17 eV, 37% of their mean size (0.17 eV without RPBE)", "signs": "agree"}, "clean": {"rev-vdW-DF2": -0.47, "r²SCAN+rVV10": -0.58, "optB88-vdW": -0.39, "RPBE": -0.49}}, "rise_of_the_top_from_the_clean_face_eV": {"rev-vdW-DF2": 0.56, "r²SCAN+rVV10": 0.57, "optB88-vdW": 0.46, "RPBE": 0.61, "range": "0.15 eV, 27% of their mean size (0.11 eV without RPBE)", "signs": "agree"}, "entrance": "PET-MAD pressed the molecule through the layer onto the slab and lifted it off in several ways, and DFT relaxed only the highest point of the lowest one or two, with the height of its centre held and springs that keep its bonds from stretching far, which can raise it. A point whose layer then moved by over 0.8 Å is passed over, so the easiest way in may be lower. It lay 3.7 Å from the slab, and at -0.46 eV against the free molecule in rev-vdW-DF2. So no clear barrier over the gas was seen, but the potential may hide one further in.", "rates": {"about": "By transition-state theory, at kT/h over the highest in free energy of the top and the two sides, with no tunnelling, diffusion or count of equivalent paths. Where two fragments meet, a constant is per site, and is to be multiplied by both coverages. The adsorbate's atoms vibrate harmonically on a rigid slab, with imaginary modes and those under 50 cm⁻¹ raised to that, which understates the entropy of what is loosely bound. They leave out the layer's own vibrations and the entropy of its arrangements.", "°C": [200, 300, 400], "forward": {"rev-vdW-DF2_zero_point_change_to_the_top_eV": 0.0, "rev-vdW-DF2_prefactor_over_the_top_at_300_°C_per_s": "3.0e+12", "log10_rate_constant_per_s": {"rev-vdW-DF2": [5.6, 6.8, 7.6], "r²SCAN+rVV10": [5.1, 6.4, 7.3], "optB88-vdW": [5.8, 7.0, 7.8], "RPBE": [6.5, 7.5, 8.3], "range": [1.4, 1.1, 1.0], "range_without_RPBE": [0.7, 0.6, 0.5]}}, "backward": {"rev-vdW-DF2_zero_point_change_to_the_top_eV": 0.02, "rev-vdW-DF2_prefactor_over_the_top_at_300_°C_per_s": "1.6e+12", "log10_rate_constant_per_s": {"rev-vdW-DF2": [0.0, 2.2, 3.7], "r²SCAN+rVV10": [-1.2, 1.1, 2.7], "optB88-vdW": [1.3, 3.2, 4.5], "RPBE": [1.4, 3.3, 4.6], "range": [2.6, 2.2, 1.9], "range_without_RPBE": [2.5, 2.1, 1.8]}}, "from_the_gas": {"about": "Of an ideal gas that is trapped at every collision, and then either leaves or takes this step, on 15 sites a nm². It assumes a free way to where the path begins, which may be a ready hole in the layer, so the real chance may be orders of magnitude lower.", "collisions_per_site_and_s_at_10_Pa": [4800.0, 4400.0, 4000.0], "log10_chance_per_collision_if_the_way_in_is_free": {"rev-vdW-DF2": [0.0, 0.0, 0.0], "r²SCAN+rVV10": [0.0, 0.0, 0.0], "optB88-vdW": [0.0, 0.0, 0.0], "RPBE": [-0.5, -1.1, -1.6], "range": [0.5, 1.1, 1.6], "range_without_RPBE": [0.0, 0.0, 0.0]}}}, "in_rev-vdW-DF2": {"apart": {"SiH2I2*": "Si to 1 Co; H to 1 Co; I to 1 Co", "I*": "I to 1 Co and 1 Si", "SiH2I*": "Si to 2 Co and 2 Si; H to 1 Co; I to 1 Co"}, "along_the_path": {"before": {"eV_against_the_top_on_the_structures_mesh": -0.18, "parting_Si2–I5_Å": 2.76, "bonded": "Si to 1 Co and 1 Si; H to 1 Co; I to 1 Co"}, "top": {"eV_against_the_top_on_the_structures_mesh": 0.0, "parting_Si2–I5_Å": 3.2, "bonded": "Si to 1 Co and 1 Si; H to 1 Co; I to 1 Co"}, "after": {"eV_against_the_top_on_the_structures_mesh": -0.33, "parting_Si2–I5_Å": 4.2, "bonded": "Si to 1 Co and 1 Si; H to 1 Co; I to 1 Co and 1 Si"}}, "at_the_top": {"bonds_to_the_slab_Å": {"Si2–Co(s)": [2.28], "Si2–Si(s)": [2.48], "H4–Co(s)": [1.57], "I5–Co(s)": [2.53]}, "own_bonds_Å": {"I1–Si2": 2.52, "Si2–H3": 1.49, "Si2–H4": 1.72}, "bader_charge_e": -0.39, "bader_charges_e": {"I1": -0.46, "Si2": 1.45, "H3": -0.63, "H4": -0.44, "I5": -0.31}, "work_function_eV": {"the_layer_alone": 4.33, "with_it": 4.69}, "wavenumbers_cm-1": "23i 32 40 62 79 119 164 228 343 384 582 746 999 1640 2190", "to_the_nearest_spectators_Å": ["H3–H(l) 2.06", "I1–H(l) 2.71", "H4–H(l) 3.16"], "structure_Å": "I1 0.00 0.00 3.97; Si2 -1.05 -1.19 2.01; H3 -2.05 -1.99 2.76; H4 -1.92 0.21 1.50; I5 1.33 -3.29 2.40; Si(s) -0.50 -2.33 -0.12; Co(s) -1.54 -0.17 0.02; Co(s) 1.62 -3.34 -0.11; H(l) -3.56 -3.33 2.38; H(l) 0.49 1.83 2.03; H(l) -3.40 2.87 2.32"}}, "notes": ["Some of the clean face's values are from a cell of another width."], "doubts": ["Some of these results are doubtful; see the notes after them."], "notes_on_the_results": {"doubts": ["On PET-MAD 7 of 56 starts of SiH2I2* broke up, so it may split where it reaches the slab, as most of those starts put it in a ready hole in the layer. Its state is only the lowest that stayed whole.", "In rev-vdW-DF2 1 of 4 starts of SiH2I2* on the clean face didn't stay as they were. The lowest of those became SiHI2* + H*, 0.06 eV below the given state, which may be short-lived.", "On PET-MAD 35 of 112 starts of SiH2I2* on the clean face broke up, so it may split as it lands. Its state is only the lowest that stayed whole."]}, "run_times": ["a search for a fragment's layers with the learned potential PET-MAD (228 atoms): 5,561 s on 16 vCPUs (AMD EPYC).", "anneals by molecular dynamics, and relaxations with a learned potential, and not DFT (158 atoms): 165 s on one shared H100.", "relaxations with a learned potential, and not DFT (158 atoms): 2 s on one shared H100.", "rev-vdW-DF2 relaxation of a slab in our DFT code, 4 runs (158 atoms): 248 to 273 s each on 16 vCPUs (AMD EPYC).", "rev-vdW-DF2 single point on a slab in our DFT code, with a search for lower electronic states, 3 runs (158 to 163 atoms): 77 to 3,069 s each on 16 vCPUs (AMD EPYC).", "a search for a fragment's poses with the learned potential PET-MAD (133 atoms): 1,487 s on 16 vCPUs (AMD EPYC).", "a search for a step's saddles with the learned potential PET-MAD, 2 runs (133 to 163 atoms): 746 to 2,296 s each on 16 vCPUs (AMD EPYC).", "a search for a fragment's poses among spectators with the learned potential PET-MAD (163 atoms): 1,717 s on 16 vCPUs (Intel Xeon).", "rev-vdW-DF2 search for a saddle and its ends in our DFT code, with the learned potential PET-MAD choosing the steps (163 atoms): 3,635 s on 16 vCPUs (Intel Xeon).", "r²SCAN+rVV10 single point on a slab in our DFT code, with a search for lower electronic states, 2 runs (158 to 163 atoms): 249 to 296 s each on 16 vCPUs (AMD EPYC).", "optB88-vdW single point on a slab in our DFT code, with a search for lower electronic states, 2 runs (158 to 163 atoms): 69 to 77 s each on 16 vCPUs (AMD EPYC).", "RPBE single point on a slab in our DFT code, with a search for lower electronic states, 2 runs (158 to 163 atoms): 49 to 50 s each on 16 vCPUs (AMD EPYC, Intel Xeon).", "rev-vdW-DF2 force constants of an adsorbate by finite differences in our DFT code (163 atoms): 1,473 s on 16 vCPUs (Intel Xeon)."]}